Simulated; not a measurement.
{"series": "HI* + Cl* → HCl* + I* on Mo(110)", "what_changes": "the layer that covers the face", "about": "These values are gathered from the members' own records, and the series may have further members that aren't given here. A pair of members is compared in the methods that have both. The methods disagree on it if two put it in opposite orders, each by more than any stated margin, and it's otherwise too close to tell if one is within that margin. Signs are counted likewise. A percentage is null where the mean size is within the margin. Agreement between methods doesn't show that they're right.", "quantities": [{"quantity": "the top above the reactants, in eV", "methods_and_checks": ["Plane-wave PAW DFT. rev-vdW-DF2 made the structures and vibrations, from starts that learned potentials proposed, and r²SCAN+rVV10, optB88-vdW and RPBE are single points on those structures. optB88-vdW is close kin to rev-vdW-DF2, so their agreement shows little. RPBE has no dispersion, so it binds large fragments too weakly, to the slab and to each other. A star marks what is adsorbed. Energies are electronic, with no zero-point energy unless they say so. PET-MAD ran with D3 dispersion. A covered cell keeps its whole layer, and no barrier to getting through that is counted. Against 15 barriers of small molecules on Ru, Rh, Ir and NiAl, derived from measurements (three are those of functionals that match molecular beams, one of them RPBE), the mean absolute error was 0.41 eV (46% of the mean size) in rev-vdW-DF2, 0.50 (55%) in r²SCAN+rVV10, 0.35 (39%) in optB88-vdW and 0.16 (18%) in RPBE. On average rev-vdW-DF2 put the 7 from the gas 0.56 eV (77%) too low, the 5 splittings on the surface 0.29 eV (31%) too low and the 3 recombinations 0.28 eV (22%) too high. In rev-vdW-DF2, 29 differences between them of over 0.2 eV (0.87 on average) were 58% off, and 86% had the right sign. So rev-vdW-DF2 missed our pass mark (0.2 eV and 25%, with differences under 50% off and 85% right in sign). RPBE met it. Trends between faces are barely tested. No measured case had a halogen, a precursor or a large ligand, or was on Mo or a silicide. That check is of clean faces. Among spectators only two values were checked, water's binding among O on Ru and CO's barrier to burning among O on Rh (with 0.44 of a layer, against the measured 0.5), and the mean absolute error was 0.18 eV (20% of the mean size) in rev-vdW-DF2, 0.33 (37%) in r²SCAN+rVV10, 0.18 (21%) in optB88-vdW and 0.27 (30%) in RPBE. These are too few for a pass."], "members": [{"member": "none", "rev-vdW-DF2": 0.21, "r²SCAN+rVV10": 0.22, "optB88-vdW": 0.22, "RPBE": 0.24}, {"member": "Cl*, 10 in the cell, or 8.9 a nm²", "note": "Its own record lists doubts.", "rev-vdW-DF2": 0.81, "r²SCAN+rVV10": 0.85, "optB88-vdW": 0.75, "RPBE": 0.92}], "agreement": {"margin": 0.05, "all methods but RPBE": {"on_each_member's_sign": {"agree": 2, "disagree": 0}, "on_each_pair's_order": {"agree": 1, "disagree": 0}}, "all methods": {"on_each_member's_sign": {"agree": 2, "disagree": 0}, "on_each_pair's_order": {"agree": 1, "disagree": 0}}, "r²SCAN+rVV10 against rev-vdW-DF2": {"on_each_member's_sign": {"agree": 2, "disagree": 0}, "on_each_pair's_order": {"agree": 1, "disagree": 0}, "mean_difference": 0.025, "mean_absolute_difference_as_percent_of_the_mean_size": 4.9, "mean_absolute_difference_in_changes_between_members_as_percent_of_their_mean_size": 5.0}, "optB88-vdW against rev-vdW-DF2": {"on_each_member's_sign": {"agree": 2, "disagree": 0}, "on_each_pair's_order": {"agree": 1, "disagree": 0}, "mean_difference": -0.025, "mean_absolute_difference_as_percent_of_the_mean_size": 6.9, "mean_absolute_difference_in_changes_between_members_as_percent_of_their_mean_size": 11.7}, "RPBE against rev-vdW-DF2": {"on_each_member's_sign": {"agree": 2, "disagree": 0}, "on_each_pair's_order": {"agree": 1, "disagree": 0}, "mean_difference": 0.07, "mean_absolute_difference_as_percent_of_the_mean_size": 13.7, "mean_absolute_difference_in_changes_between_members_as_percent_of_their_mean_size": 13.3}}}]}